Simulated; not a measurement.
{"formula": "Ti6CoZn5", "space_group": "Immm", "property": "orbital make-up of the electronic states", "method": {"name": "r²SCAN, with Löwdin's projections of the states", "program": "our DFT code", "known_error": "In our tests on 61 crystals, our DFT code and VASP agreed within 0.05 eV on a centre and 1 point on a share nine times in ten, but another choice of orbitals often changes a share by 10 to 60% of itself, and typically moves a centre by 0.1 eV, or by 0.3 for an early metal's d and 0.7 for a metal's p."}, "notes": ["Our DFT code projects the states on free atoms' orbitals, made orthogonal by Löwdin's method, and our own script averages over energy, so counts and shares are approximate.", "A shell's centre is the mean energy of the middle 80% of its filled states, over all its element's atoms, and its marks are the means around their 10% and 90% points. Its count includes its share of the bonds, so a formally empty shell has one too.", "In our tests against measurement (in arXiv:1505.05245 and arXiv:2007.11150), r²SCAN put the d states of Zn and Cd 1.6 to 3.2 eV too high.", "Energies are from the Fermi level, and states are counted down to −12 eV, or −17 for Ti 3d and Zn 3d. A shell may have gaps between its marks, so its centre is a mean and needn't be a level. Weight in a distant band can pull a mark far out, and the centre too.", "Densities of states are of both spins, and are converged to about 5%, except beside narrow peaks and in dips. Those at the Fermi level are averaged over about 0.1 eV, so beside a steep edge they take in its tail.", "The rest of the states lies in shells that aren't named, such as most elements' outer s, or in no orbital, as between the atoms. Most metals' empty p shells aren't projected on, so their neighbours' counts and shares take in part of that weight.", "The remaining notes are on the crystal's structure and ground state.", "r²SCAN puts the magnetic metals Cr, Fe and Co too low in energy beside many of their compounds, so one that has been made can seem unstable, most of all where that element is among its competing phases.", "r²SCAN can give a metal moments that are too large, or that the real one lacks, and can choose the wrong order."], "caution": "The crystal's structure or ground state is in some doubt; see the notes after the results.", "values": {"filled_shells": {"Ti 3d": {"electrons_per_atom": 3.2, "centre_eV": -1.49, "lower_mark_eV": -4.4, "upper_mark_eV": -0.3}, "Co 3d": {"electrons_per_atom": 7.7, "centre_eV": -2.37, "lower_mark_eV": -3.6, "upper_mark_eV": -1.2}, "Zn 3d": {"electrons_per_atom": 9.9, "centre_eV": -7.32, "lower_mark_eV": -7.5, "upper_mark_eV": -7.1}}, "states_at_the_fermi_level_per_eV_per_atom": 0.42, "mean_states_per_eV_per_atom_in_ranges_from_the_fermi_level": {"−1.5 to 0 eV": 0.86, "−0.3 to 0 eV": 0.5, "0 to 0.3 eV": 0.47, "0 to 1.5 eV": 0.94}, "shares_at_the_fermi_level_percent": {"Ti 3d": 83, "Co 3d": 2, "Zn 3d": 1, "the rest": 13}, "states_at_the_fermi_level_per_eV_per_atom_of_its_element": {"Ti 3d": 0.7, "Co 3d": 0.13, "Zn 3d": 0.01}}, "structure": {"cell": {"a": 4.395, "b": 6.238, "c": 13.138}, "sites": [["Ti", "4g", 0, 0.2388, 0], ["Ti", "8l", 0, 0.2562, 0.3374], ["Co", "2b", 0, 0.5, 0.5], ["Zn", "2c", 0.5, 0.5, 0], ["Zn", "4i", 0, 0, 0.17], ["Zn", "4j", 0.5, 0, 0.3333]], "relaxed_in": "r²SCAN", "starting_structure": "a calculated one from the Alexandria database"}, "ground_state": {"method": "r²SCAN", "program": "our DFT code", "energy_above_hull_meV_per_atom": 41, "magnetic_order": "antiferromagnetic"}, "notes_on_the_results": {"notes": ["Within 1.5 eV of the Fermi level the density of states, per eV and atom and averaged over about 0.1 eV, is highest (1.45) at the upper end of that range. Within 1.5 eV of the Fermi level it is lowest (0.42) at the Fermi level.", "The remaining notes are on the crystal's structure and ground state.", "In its magnetic order, a distortion strains the crystal by up to 0.2% and shifts atoms by up to 0.03 Å, which is averaged out in the structure that is given."]}, "run_times": {"this_property": ["Our DFT code, r²SCAN single point with density of states (24 atoms, 9×9×9 k-mesh, 16×16×16 k-mesh for the density of states, spin-polarised): 12 min on 16 vCPUs (AMD EPYC)."]}}